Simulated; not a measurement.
{"formula": "CaScTiIr2", "space_group": "I-4m2", "property": "plasma frequency and Fermi velocity", "method": {"name": "r²SCAN", "program": "The DFT code and BoltzTraP2 26.3.1", "known_error": "In our tests on 28 metals, its plasma frequencies missed the measured ones by 13% in the median and were mostly too high, most of all in the magnets Fe and FeSn, at 1.7 and 2.6 times the measured."}, "notes": ["BoltzTraP2 interpolated the bands from 180 irreducible k-points. The sums over the Fermi surface are at 300 K, without spin–orbit coupling. The plasma frequency is Drude's, unscreened. All electrons are taken to have one mean free path λ, which isn't calculated. Correlations that make electrons heavier are left out."], "structure": {"cell": {"a": 4.27, "c": 11.17}, "sites": [["Ca", "2a", 0, 0, 0], ["Sc", "2c", 0, 0.5, 0.25], ["Ti", "2d", 0, 0.5, 0.75], ["Ir", "4e", 0, 0, 0.3848]], "relaxed_in": "r²SCAN", "starting_structure": "a calculated one from the Alexandria database"}, "values": {"plasma_frequency_eV": 3.62, "rms_fermi_velocity_1e5_m_per_s": 4.4, "resistivity_times_mean_free_path_1e-16_ohm_m2": 17.3, "lowest_plasma_frequency_eV": 2.92, "highest_plasma_frequency_eV": 4.72, "resistivity_times_mean_free_path_along_best_axis_1e-16_ohm_m2": 10.3, "resistivity_times_mean_free_path_along_worst_axis_1e-16_ohm_m2": 25.9}, "ground_state": {"method": "r²SCAN", "program": "dft", "energy_above_hull_meV_per_atom": 79, "magnetic_order": "none"}, "notes_on_the_results": {"notes": ["The plasma frequency is 2.92 eV in the ab plane and 4.72 along c, with a root mean square of 3.62. On their own k-mesh, these sums have 0.53 states per eV and atom at the Fermi level.", "The resistivity times λ is 25.9 × 10⁻¹⁶ Ω m² in the ab plane and 10.3 along c, with a harmonic mean of 17.3."]}, "run_times": {"this_property": ["r²SCAN single point with band energies, 3 runs (5 atoms, 512 k-points): from 28 s (bands at 89 k-points) to 40 s (bands at 320 k-points) on 4 vCPUs (Intel Xeon), summing to 99 s.", "BoltzTraP2, band interpolation and Boltzmann transport, 2 runs (5 atoms, 3 bands): 4 s (89 irreducible k-points) and 5 s (180 irreducible k-points) on 4 vCPUs (AMD EPYC).", "Together these used 7.2 vCPU-minutes."]}}